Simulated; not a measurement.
{"formula": "CaSe2O6", "space_group": "P2_1/c", "property": "band gap", "method": {"name": "HSE06, without phonons or spin–orbit coupling, but for the values that name the coupling", "program": "dft", "known_error": "In our tests on crystals other than halides to which it gave 4 to 6 eV, HSE06 missed 14 measured band gaps by 0.4 eV on average, nearly always too narrow, and 28 edges of absorption by as much, either way."}, "notes": ["HSE06's band edges were sought on its k-mesh, at points where the ground state's bands lie at or near their edges, and where its own levels pointed to a narrower gap. So a place that symmetry doesn't fix is usually taken from those bands, and is only rough.", "Coordinates of k are in the reciprocal axes of the conventional cell."], "caution": "The crystal's structure or ground state is in some doubt; see the notes after the results.", "values": {"band_gap_eV": 5.06, "gap_type": "indirect", "valence_top_at": "Γ", "conduction_bottom_at": "zone-boundary point k = (0.5, 0, 0)", "least_direct_gap_eV": 5.27, "least_direct_gap_at": "near k = (0.37, 0, −0.75)", "band_gap_with_spin_orbit_eV": 5.06}, "structure": {"cell": {"a": 6.96, "b": 12.672, "c": 8.424, "beta": 125.75}, "sites": [["Ca", "4e", 0.1111, 0.0878, 0.2166], ["Se", "4e", 0.2293, 0.1403, 0.859], ["Se", "4e", 0.3937, 0.6685, 0.7612], ["O", "4e", 0.0358, 0.2296, 0.7126], ["O", "4e", 0.1513, 0.0227, 0.7669], ["O", "4e", 0.1879, 0.5766, 0.6288], ["O", "4e", 0.3036, 0.1511, 0.0812], ["O", "4e", 0.498, 0.1728, 0.9025], ["O", "4e", 0.3965, 0.1051, 0.5437]], "relaxed_in": "r²SCAN", "starting_structure": "a calculated one from the Materials Project"}, "ground_state": {"method": "r²SCAN", "program": "dft", "energy_above_hull_meV_per_atom": 51, "band_gap_eV": 3.97, "magnetic_order": "none"}, "notes_on_the_results": {"notes": ["Spin–orbit coupling doesn't change the gap in r²SCAN on this structure, and so is taken not to change HSE06's.", "The remaining notes are on the crystal's structure and ground state.", "The crystal's relaxation moved far from the starting structure."]}, "run_times": {"this_property": ["HSE06 single point with band energies (36 atoms, 12 k-points, bands at 7 k-points): 52 s on 32 vCPUs (Intel Xeon).", "r²SCAN+SOC single point with band energies (36 atoms, 18 k-points, with a search for the band edges over many further k-points): 30 s on 16 vCPUs (AMD EPYC).", "Together these used 36 vCPU-minutes.", "Of these, the runs added for a study of the band edges with spin–orbit coupling (methods run: r²SCAN+SOC) used 8.0 vCPU-minutes.", "A calculation may also rest on runs that weren't added for it."]}}